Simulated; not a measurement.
{"material": "amorphous SiO₂/largely crystalline HfO₂ with an oxide layer of 75% Ge and 25% Nb", "family": "dipole layers between amorphous silica and largely crystalline hafnia", "design": {"dopant": "Nb", "codopant": "Ge", "share": 75}, "added_cations_1e14_per_cm2": {"Ge": 5.44, "Nb": 1.81}, "method": "Learned potentials made this structure. NEP89 quenched the two films, and PET-MAD relaxed them, and then, with every mass set to 25 u, melted the middle of the stack at 5000 K, held it at 3200 K for 4.5 ps, cooled it to 1400 K in 9 ps and then to 100 K, and relaxed it. r²SCAN at 500 eV (PAW, Γ point, dipole correction) then relaxed it for up to 12 steps, towards 0.12 eV/Å. Atoms tagged 0 stayed where the potentials put them, and those tagged 2 moved as one body. The undoped stacks' and crystalline oxides' values were calculated beforehand in the DFT code, with the same PAW files. A threshold shift is the vacuum step of a blank, which is the same stack with a layer of HfO₂, less this stack's.", "check_against_measurements": "This method missed its check: for six elements, differences between mean shifts were 0.32 V off, where 0.25 was allowed and predicting no change gives 0.44. That supports a large change's direction, and not its size. The other quantities are unchecked. No measured shift was compared for Ge. No measured shift was compared for Nb.", "limits": "There is no silicon channel, gate metal or fixed charge, and the layer was put at the interface by hand. The potentials have no explicit long-range electrostatics. PET-MAD's energies favour large dipoles more than r²SCAN's do, so it probably exaggerates differences between layers. The slab's free faces can set its gap. The melt's height is fixed by an assumed volume for each oxide, which the added thickness mostly repeats.", "note": "This is one small glass. Its step scatters from glass to glass by 0.6 to 1.2 V, depending on the layer, so only the mean of many is a prediction. A state's shares are as the DFT code divides it among the atoms, and another division would give other shares.", "zero_of_the_shifts": "The blank only adds HfO₂ to HfO₂, which should shift nothing, yet its vacuum step lies 0.26 ± 0.05 V from that of the stack with no layer, for an unknown cause. So the zero of these shifts is unsure by about that much, and those from the blank were mostly more negative than the measured ones. This layer's mean shift is negative from the blank and positive from the stack with no layer, so the calculation doesn't show which way it moves a threshold.", "threshold_shift_of_all_cells_V": {"mean": -0.084, "standard_error": 0.078, "cells": 128, "mean_from_the_stack_with_no_layer": 0.18}, "r2SCAN": {"vacuum_step_hafnia_less_silica_eV": -2.205, "slab_gap_eV": 3.976, "highest_filled_state_shares": {"O": 0.96, "Si": 0.02, "Hf": 0.02, "Ge": 0.0, "Nb": 0.0}, "lowest_empty_state_shares": {"O": 0.33, "Si": 0.0, "Hf": 0.07, "Ge": 0.0, "Nb": 0.6}, "threshold_shift_V": 0.525, "largest_force_left_eV_per_angstrom": 0.119, "dopants": {"Ge": {"effective_coordination_number": 4.17, "oxygen_bond_angstrom": 1.772, "share_of_its_oxygens_on_Si": 0.36, "share_of_its_oxygens_on_Hf": 0.45}, "Nb": {"effective_coordination_number": 4.81, "oxygen_bond_angstrom": 1.939, "share_of_its_oxygens_on_Si": 0.18, "share_of_its_oxygens_on_Hf": 0.73}}, "Si_O_Si_bridges": 42, "oxygens_on_one_Si": 12, "O_O_bonds": 0}, "structure_from_the_learned_potentials": {"cell_angstrom": [10.5, 10.5, 29.0], "elements": "O O Si O O Si O Si Si O O O Si O O O O O O O O O O Si O O O O O Si Si O Si Si O O O O Si O O O O Si Si O Si Si Si O O Si Si O Si O O O Si O O O Si O Si O O Si O O O Si O O Hf O O O Hf O Hf O O O O O O Hf O O Hf O O O O O Hf O Hf O Hf O Hf O Hf Hf O Hf Hf Hf O Hf O O Hf O O Hf O Hf O Hf O O O O O O O O Hf Hf O Hf O O O O Hf O Hf O O O O O Ge O O O Ge Ge Nb O O Ge Ge O O O O O O O O O Ge Nb O", "tags": "1011100100000111101111000110011001011110001000101000001011010010000110101212212112111221121111211222112222122221212121221122122111121112222112121111111111111111111111111", "positions_angstrom": [[6.731, 7.622, 11.258], [4.267, 9.809, 8.631], [1.553, 1.01, 11.447], [1.684, 2.466, 12.13], [10.465, 0.766, 11.194], [1.011, 0.326, 6.584], [6.202, 9.382, 6.711], [8.95, 0.396, 11.716], [4.406, 6.244, 7.053], [1.91, 1.123, 5.482], [3.037, 5.492, 7.443], [6.726, 3.792, 5.023], [10.164, 8.204, 6.471], [1.218, 6.461, 9.701], [9.917, 3.845, 13.58], [2.181, 10.303, 12.382], [8.662, 4.108, 11.185], [7.624, 4.59, 7.441], [2.297, 8.916, 10.186], [8.43, 9.603, 10.873], [3.742, 2.729, 13.699], [2.449, 0.961, 10.068], [8.337, 10.475, 7.701], [10.288, 6.881, 9.013], [7.386, 8.302, 8.75], [1.695, 3.954, 9.122], [9.026, 0.011, 13.277], [5.408, 3.419, 7.305], [9.9, 5.67, 8.007], [2.79, 8.914, 11.75], [5.5, 7.886, 12.28], [10.489, 1.35, 7.289], [3.357, 1.663, 6.009], [1.652, 5.024, 10.33], [8.288, 2.269, 6.37], [0.57, 4.818, 11.502], [3.07, 4.702, 11.121], [1.721, 8.236, 16.7], [7.918, 8.187, 10.287], [9.252, 4.658, 5.519], [2.946, 2.609, 7.29], [0.332, 9.541, 5.858], [4.414, 8.91, 11.634], [2.288, 4.052, 7.618], [7.985, 3.82, 6.051], [8.599, 2.178, 9.005], [7.958, 2.907, 10.326], [4.647, 9.438, 7.09], [2.743, 10.122, 9.171], [0.233, 6.815, 5.836], [1.908, 10.267, 7.808], [6.268, 4.406, 8.294], [8.918, 1.454, 7.608], [4.84, 5.424, 5.687], [1.25, 9.832, 16.565], [10.433, 8.205, 8.085], [2.366, 7.65, 12.685], [6.61, 3.674, 9.717], [7.622, 9.087, 7.365], [9.166, 7.137, 10.155], [4.16, 0.255, 6.237], [5.475, 5.844, 8.261], [9.665, 4.774, 12.29], [4.175, 7.852, 6.843], [10.364, 5.351, 6.475], [8.543, 8.26, 6.312], [1.026, 4.237, 6.617], [3.279, 6.585, 13.568], [3.526, 7.061, 15.08], [4.233, 2.712, 5.093], [7.92, 1.647, 11.38], [5.255, 3.833, 5.708], [0.004, 6.108, 18.241], [6.675, 0.748, 23.916], [6.813, 2.48, 19.875], [6.678, 4.248, 23.926], [1.424, 0.746, 23.917], [7.693, 5.586, 17.926], [2.72, 9.489, 23.548], [0.036, 2.404, 18.493], [6.516, 5.806, 19.673], [9.445, 2.496, 22.157], [8.175, 0.976, 20.202], [8.866, 0.361, 17.003], [2.64, 4.354, 19.748], [9.117, 7.748, 23.969], [6.723, 5.995, 21.965], [4.061, 3.87, 18.422], [5.388, 4.156, 20.247], [6.72, 9.498, 21.959], [1.459, 6.08, 19.773], [0.515, 0.665, 20.308], [0.653, 10.024, 18.098], [6.122, 7.767, 20.087], [6.724, 2.505, 21.963], [8.808, 1.983, 15.211], [9.376, 4.196, 18.5], [1.472, 5.992, 21.965], [2.722, 2.492, 23.551], [6.676, 7.749, 23.918], [6.906, 9.68, 19.844], [7.931, 4.296, 20.015], [7.971, 9.495, 23.543], [4.192, 9.491, 22.157], [0.058, 0.746, 22.443], [7.972, 2.494, 23.547], [4.67, 9.033, 16.841], [7.972, 5.995, 23.55], [2.721, 5.99, 23.552], [0.057, 7.745, 22.444], [3.865, 7.742, 23.975], [4.338, 0.431, 17.97], [3.87, 4.241, 23.977], [8.083, 2.491, 18.175], [5.306, 7.743, 22.447], [0.4, 7.722, 20.399], [4.194, 5.993, 22.164], [6.908, 1.784, 16.604], [1.424, 7.742, 23.92], [0.061, 4.246, 22.447], [2.679, 7.511, 19.16], [1.627, 9.283, 19.822], [9.116, 0.743, 23.968], [9.443, 9.496, 22.152], [6.388, 0.027, 18.011], [3.864, 0.737, 23.97], [1.474, 2.502, 21.964], [5.926, 6.833, 16.199], [0.17, 4.285, 20.222], [3.368, 9.969, 19.348], [3.879, 7.173, 17.049], [5.311, 4.245, 22.451], [2.548, 0.334, 16.448], [1.471, 2.562, 19.849], [3.02, 2.032, 18.72], [4.197, 2.495, 22.164], [1.47, 9.493, 21.961], [9.12, 4.243, 23.971], [5.306, 0.743, 22.445], [4.917, 5.754, 18.277], [6.328, 8.786, 15.511], [1.427, 4.245, 23.925], [8.356, 8.282, 15.123], [9.444, 5.995, 22.161], [3.482, 3.556, 16.476], [6.441, 3.717, 16.163], [2.762, 3.761, 12.601], [7.972, 5.514, 14.957], [5.948, 8.592, 13.665], [0.185, 10.054, 15.374], [9.053, 6.789, 14.494], [10.134, 3.16, 15.16], [3.166, 2.144, 15.412], [4.71, 6.527, 12.741], [9.895, 4.194, 16.521], [6.931, 5.369, 16.325], [9.008, 0.139, 15.049], [8.752, 9.354, 19.19], [5.594, 0.767, 20.366], [0.162, 6.588, 15.186], [2.546, 5.124, 13.685], [1.256, 2.44, 15.166], [2.339, 5.75, 17.226], [9.263, 6.29, 12.814], [4.849, 1.303, 16.02], [7.166, 0.119, 15.289], [0.882, 6.577, 16.746], [9.43, 0.597, 18.734], [5.496, 2.396, 18.261]]}, "structure_after_r2SCAN": {"cell_angstrom": [10.5, 10.5, 29.0], "elements": "O O Si O O Si O Si Si O O O Si O O O O O O O O O O Si O O O O O Si Si O Si Si O O O O Si O O O O Si Si O Si Si Si O O Si Si O Si O O O Si O O O Si O Si O O Si O O O Si O O Hf O O O Hf O Hf O O O O O O Hf O O Hf O O O O O Hf O Hf O Hf O Hf O Hf Hf O Hf Hf Hf O Hf O O Hf O O Hf O Hf O Hf O O O O O O O O Hf Hf O Hf O O O O Hf O Hf O O O O O Ge O O O Ge Ge Nb O O Ge Ge O O O O O O O O O Ge Nb O", "tags": "1011100100000111101111000110011001011110001000101000001011010010000110101212212112111221121111211222112222122221212121221122122111121112222112121111111111111111111111111", "positions_angstrom": [[6.792, 7.748, 11.306], [4.267, 9.809, 8.631], [1.594, 1.042, 11.363], [1.719, 2.506, 12.019], [10.523, 0.831, 11.02], [1.011, 0.326, 6.584], [6.202, 9.382, 6.711], [9.027, 0.445, 11.562], [4.406, 6.244, 7.053], [1.91, 1.123, 5.482], [3.037, 5.492, 7.443], [6.726, 3.792, 5.023], [10.164, 8.204, 6.471], [1.252, 6.493, 9.643], [9.891, 3.864, 13.415], [2.176, 10.347, 12.347], [8.705, 4.19, 11.05], [7.624, 4.59, 7.441], [2.304, 8.93, 10.186], [8.481, 9.688, 10.702], [3.903, 2.701, 13.447], [2.539, 0.977, 10.031], [8.337, 10.475, 7.701], [10.288, 6.881, 9.013], [7.386, 8.302, 8.75], [1.673, 3.94, 9.104], [9.189, -0.046, 13.073], [5.408, 3.419, 7.305], [9.9, 5.67, 8.007], [2.805, 8.953, 11.745], [5.526, 7.966, 12.3], [10.489, 1.35, 7.289], [3.357, 1.663, 6.009], [1.695, 5.059, 10.258], [8.288, 2.269, 6.37], [0.638, 4.856, 11.439], [3.148, 4.742, 10.984], [1.819, 8.129, 16.489], [7.947, 8.234, 10.266], [9.252, 4.658, 5.519], [2.946, 2.609, 7.29], [0.332, 9.541, 5.858], [4.429, 8.984, 11.66], [2.288, 4.052, 7.618], [7.985, 3.82, 6.051], [8.599, 2.178, 9.005], [7.974, 2.947, 10.294], [4.647, 9.438, 7.09], [2.756, 10.12, 9.157], [0.233, 6.815, 5.836], [1.908, 10.267, 7.808], [6.268, 4.406, 8.294], [8.918, 1.454, 7.608], [4.84, 5.424, 5.687], [1.414, 9.731, 16.251], [10.433, 8.205, 8.085], [2.4, 7.677, 12.676], [6.595, 3.67, 9.715], [7.622, 9.087, 7.365], [9.176, 7.159, 10.15], [4.16, 0.255, 6.237], [5.475, 5.844, 8.261], [9.705, 4.839, 12.157], [4.175, 7.852, 6.843], [10.364, 5.351, 6.475], [8.543, 8.26, 6.312], [1.026, 4.237, 6.617], [3.326, 6.547, 13.459], [3.591, 6.875, 15.002], [4.233, 2.712, 5.093], [7.987, 1.713, 11.379], [5.255, 3.833, 5.708], [0.044, 6.056, 17.991], [6.896, 0.598, 23.575], [7.011, 2.353, 19.527], [6.899, 4.098, 23.585], [1.645, 0.596, 23.576], [7.828, 5.474, 17.659], [2.94, 9.338, 23.207], [0.164, 2.274, 18.178], [6.681, 5.665, 19.38], [9.666, 2.346, 21.816], [8.351, 0.842, 19.823], [9.038, 0.144, 16.716], [2.825, 4.198, 19.464], [9.338, 7.598, 23.628], [6.944, 5.844, 21.624], [4.235, 3.72, 18.133], [5.581, 3.98, 19.92], [6.941, 9.348, 21.618], [1.654, 5.936, 19.386], [0.696, 0.539, 19.993], [0.85, 9.967, 17.795], [6.285, 7.62, 19.782], [6.945, 2.354, 21.622], [9.004, 1.908, 15.029], [9.531, 4.092, 18.197], [1.693, 5.842, 21.624], [2.943, 2.342, 23.209], [6.897, 7.599, 23.577], [7.111, 9.506, 19.495], [8.117, 4.156, 19.726], [8.192, 9.344, 23.202], [4.413, 9.34, 21.816], [0.279, 0.596, 22.102], [8.193, 2.344, 23.206], [4.591, 8.982, 16.634], [8.193, 5.845, 23.209], [2.942, 5.84, 23.211], [0.278, 7.595, 22.103], [4.086, 7.592, 23.634], [4.495, 0.318, 17.725], [4.091, 4.09, 23.636], [8.205, 2.43, 17.784], [5.527, 7.592, 22.106], [0.613, 7.57, 20.064], [4.415, 5.842, 21.823], [7.007, 1.894, 16.182], [1.645, 7.592, 23.579], [0.282, 4.095, 22.106], [2.92, 7.418, 18.912], [1.793, 9.158, 19.508], [9.337, 0.592, 23.627], [9.664, 9.346, 21.81], [6.522, -0.343, 17.613], [4.085, 0.587, 23.629], [1.695, 2.352, 21.622], [6.077, 6.946, 16.136], [0.365, 4.16, 19.878], [3.516, 9.899, 19.118], [3.971, 7.096, 16.919], [5.532, 4.094, 22.11], [2.684, 0.261, 16.135], [1.627, 2.43, 19.516], [3.179, 1.913, 18.4], [4.418, 2.345, 21.822], [1.691, 9.343, 21.62], [9.341, 4.093, 23.63], [5.527, 0.592, 22.104], [5.062, 5.6, 18.012], [6.396, 8.952, 15.552], [1.648, 4.095, 23.584], [8.491, 8.418, 14.962], [9.665, 5.845, 21.82], [3.605, 3.475, 16.208], [6.494, 3.788, 15.817], [2.865, 3.752, 12.434], [8.053, 5.635, 14.756], [5.925, 8.608, 13.725], [0.354, 9.97, 15.079], [9.137, 6.904, 14.304], [10.289, 3.108, 14.91], [3.295, 2.06, 15.133], [4.753, 6.559, 12.638], [10.138, 4.182, 16.253], [6.996, 5.437, 16.088], [9.131, -0.007, 14.825], [8.958, 9.181, 18.896], [5.794, 0.618, 19.978], [0.255, 6.612, 14.942], [2.594, 5.085, 13.529], [1.406, 2.401, 14.869], [2.366, 5.659, 17.152], [9.331, 6.368, 12.647], [4.988, 1.21, 15.732], [7.284, 0.2, 14.984], [0.948, 6.48, 16.502], [9.626, 0.445, 18.395], [5.683, 2.236, 17.92]]}, "run_times": ["melt and quench of 2 cells with the learned potential PET-MAD, 64 runs (169 atoms): 3,325 to 6,371 s each on 4 vCPUs (AMD EPYC, Intel Xeon).", "r²SCAN relaxation, 128 runs (169 atoms): 109 to 1,990 s each on 16 vCPUs (AMD EPYC, Intel Xeon).", "HSE06 single point, 4 runs (169 atoms): 419 to 728 s each on 16 vCPUs (AMD EPYC, Intel Xeon)."]}